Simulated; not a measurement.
{"formula": "Ta3VMo8", "space_group": "Immm", "property": "relaxed structure and formation energy", "method": {"name": "r²SCAN", "program": "dft", "known_error": "On alloys and other crystals with few anions or none in our tests, it missed measured formation enthalpies by 0.05 eV per atom and volumes by 1.5% on average. Its competing phases and elements may have used any of our builds. Put on one zero, their energies agreed within 0.13 meV per atom in nine of ten, but about one magnetic run in fifty ended in another state."}, "notes": ["A learned potential took the relaxation's first steps, and DFT finished it. No distortion of lower symmetry was looked for, except any that an order of spins or orbitals brings, so the crystal may be unstable against one.", "The values with spin–orbit coupling rest on a further run, with no atom moved. All the others leave it out.", "The hull is built from a list of measured and predicted phases of these elements, in the same method. Most of those were relaxed by a learned potential and then loosely by DFT, which in a few left the potential's cell as it was.", "In our tests the cohesive energies of 22 transition metals missed by 0.4 eV per atom on average, and a compound carries its elements' errors in proportion.", "The states at the Fermi level are averaged over about 0.1 eV.", "A label such as Ta1 counts that element's sites, in the structure's order.", "The formation energy is relative to bcc Ta, bcc V and bcc Mo.", "Our list of phases has no other structure of this formula, so none was compared."], "structure": {"cell": {"a": 4.483, "b": 8.949, "c": 9.544}, "sites": [["Ta", "2a", 0, 0, 0], ["Ta", "4h", 0, 0.2483, 0.5], ["V", "2d", 0.5, 0, 0.5], ["Mo", "4i", 0, 0, 0.3322], ["Mo", "4j", 0.5, 0, 0.1721], ["Mo", "8l", 0, 0.2526, 0.1695]], "relaxed_in": "r²SCAN", "before_relaxation": {"source": "a calculated one from the Alexandria database", "space_group": "Immm", "cell": {"a": 4.506, "b": 8.981, "c": 9.601}, "sites": [["Ta", "2a", 0, 0, 0], ["Ta", "4h", 0, 0.2483, 0.5], ["V", "2d", 0.5, 0, 0.5], ["Mo", "4i", 0, 0, 0.3324], ["Mo", "4j", 0.5, 0, 0.1718], ["Mo", "8l", 0, 0.2526, 0.1692]]}}, "values": {"formation_energy_eV_per_atom": -0.154, "energy_above_hull_meV_per_atom": 15, "cohesive_energy_eV_per_atom": 6.29, "band_gap_eV": 0.0, "states_at_fermi_level_per_eV_per_atom": 0.42, "unenhanced_sommerfeld_coefficient_mJ_per_K2_per_mol_of_atoms": 0.99, "density_g_per_cm3": 11.81, "volume_Å3_per_atom": 15.95, "magnetic_order": "none", "formation_energy_with_spin_orbit_eV_per_atom": -0.157, "band_gap_with_spin_orbit_eV": 0.0, "states_at_fermi_level_with_spin_orbit_per_eV_per_atom": 0.43, "dimensions_of_bonding": 3, "is_polar": false, "nearest_neighbours_Å": {"Mo–Mo": 2.68, "Ta–Mo": 2.74, "V–Mo": 2.74}, "neighbours": {"Ta1": "10 Mo (8 at 2.78 and 2 at 3.17 Å) and 4 Ta at 3.18 Å", "Ta2": "10 Mo (8 at 2.74 to 2.79 and 2 at 3.15 Å), 2 V at 3.16 Å and 2 Ta at 3.18 Å", "V": "10 Mo (4 at 2.74, 4 at 2.75 and 2 at 3.13 Å) and 4 Ta at 3.16 Å", "Mo1": "9 Mo (4 at 2.71 to 2.74 and 5 at 3.15 to 3.20 Å), 3 Ta (2 at 2.74 and 1 at 3.17 Å) and 2 V at 2.75 Å", "Mo2": "9 Mo (4 at 2.68 to 2.71 and 5 at 3.18 to 3.28 Å), 4 Ta (2 at 2.78 and 2 at 2.79 Å) and 1 V at 3.13 Å", "Mo3": "9 Mo (4 at 2.68 to 2.74 and 5 at 3.15 to 3.24 Å), 1 V at 2.74 Å and 4 Ta (2 at 2.76, 1 at 2.78 and 1 at 3.15 Å)"}, "lowest_mixture_of_other_formulas": [{"formula": "TaMo2", "space_group": "I4/mmm", "share_of_atoms": 0.75, "formation_energy_eV_per_atom": -0.182, "structure_is_from": "OQMD"}, {"formula": "VMo2", "space_group": "I4/mmm", "share_of_atoms": 0.25, "formation_energy_eV_per_atom": -0.131, "structure_is_from": "Alexandria"}], "energy_above_that_mixture_meV_per_atom": 15}, "notes_on_the_results": {"notes": ["The relaxed crystal is itself among the listed phases, one from Alexandria.", "No lower state came from starting with parallel or opposed spins."]}, "run_times": {"relaxation_and_ground_state": ["The learned potential PET-OMat, first guess at the structure, which DFT may not use (12 atoms): 9 s on 4 vCPUs (AMD EPYC).", "r²SCAN single point, 6 runs (12 atoms): from 14 s (160 k-points, light settings) to 27 s (160 k-points, spin-polarised, light settings) on 4 vCPUs (AMD EPYC), summing to 1.9 min.", "r²SCAN single point, 4 runs: from 12 s (12 atoms, 540 k-points) to 26 s (24 atoms, 96 k-points, spin-polarised, light settings) on 16 vCPUs (AMD EPYC), summing to 79 s.", "r²SCAN relaxation, 2 runs (12 atoms): 12 s (288 k-points, 6 steps) and 17 s (540 k-points, 5 steps) on 16 vCPUs (AMD EPYC).", "r²SCAN single point with band energies (12 atoms, 288 k-points, bands at 192 k-points): 16 s on 16 vCPUs (AMD EPYC).", "r²SCAN single point with density of states (12 atoms, 135 k-points, 1,080-point k-mesh for the density of states): 14 s on 16 vCPUs (AMD EPYC).", "r²SCAN+SOC single point with density of states (12 atoms, 135 k-points, 1,080-point k-mesh for the density of states): 51 s on 16 vCPUs (AMD EPYC).", "Together these used 59 vCPU-minutes."]}}